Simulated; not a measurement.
{"formula": "Ga2Te2Se", "space_group": "Cc", "property": "piezoelectric response", "method": {"name": "r²SCAN+rVV10, from the Berry phases and stresses of strained cells, the Born charges and the vibrations at Γ, at 0 K, with the response to a field in r²SCAN", "program": "dft", "known_error": "In our tests of r²SCAN on three crystals like wurtzite, d₃₃ was 2 to 20% from the measured one, and a soft crystal's coefficients, or those whose electrons' and atoms' parts largely cancel, can be much further off."}, "notes": ["The coefficients are the independent ones of one domain, in Voigt's notation, with x along a and y in the plane of a and b. e is for a held strain, and d for a free crystal. Both change sign in the inverted crystal.", "The values leave out spin–orbit coupling.", "The remaining notes are on the crystal's structure and ground state.", "The gap in r²SCAN+rVV10 is typically 20 to 30% too narrow, by our tests.", "With spin–orbit coupling a gap in r²SCAN+rVV10 is usually too narrow, so it needn't be nearer the real one than the gap without."], "structure": {"cell": {"a": 12.297, "b": 7.06, "c": 7.907, "beta": 120.76}, "sites": [["Ga", "4a", 0, 0.057, 0], ["Ga", "4a", 0.1551, 0.3948, 0.4973], ["Te", "4a", 0.0133, 0.4159, 0.1093], ["Te", "4a", 0.3562, 0.3877, 0.1137], ["Se", "4a", 0.1992, 0.0888, 0.6331]], "relaxed_in": "r²SCAN+rVV10", "starting_structure": "a calculated one from the Open Quantum Materials Database"}, "values": {"largest_longitudinal_e_C_per_m2": 0.25, "largest_longitudinal_d_pC_per_N": 6.1, "largest_shear_d_pC_per_N": 8.1, "size_of_hydrostatic_d_pC_per_N": 4.0, "largest_longitudinal_g_mV_m_per_N": 68.2, "largest_thickness_coupling_k2_percent": 1.3, "largest_shear_thickness_coupling_k2_percent": 1.0, "largest_clamped_film_e31f_C_per_m2": 0.09, "largest_harvesting_figure_GPa": 0.06, "e_C_per_m2": {"e11": 0.17, "e12": 0.03, "e13": -0.01, "e15": 0.1, "e24": 0.1, "e26": 0.07, "e31": 0.01, "e32": -0.02, "e33": 0.25, "e35": 0.01}, "d_pC_per_N": {"d11": 4.1, "d12": -0.8, "d13": -0.1, "d15": 7.1, "d24": 5.9, "d26": 3.7, "d31": 0.2, "d32": -1.0, "d33": 3.3, "d35": 1.4}, "elastic_constants_GPa": {"C11": 49.9, "C12": 19.5, "C13": 9.0, "C22": 61.6, "C23": 13.3, "C33": 80.7, "C44": 17.6, "C55": 15.4, "C66": 20.3, "C15": -2.3, "C25": 0.2, "C35": -3.6, "C46": -1.3}}, "ground_state": {"method": "r²SCAN+rVV10", "program": "dft", "energy_above_hull_meV_per_atom": 15, "magnetic_order": "none"}, "notes_on_the_results": {"notes": ["The longitudinal e is largest in size along (x, y, z) = (0.03, 0.00, 1.00), at +0.25 C/m². Of that, +0.62 comes from the electrons with the atoms held, and −0.37 from the atoms' shifts, to which the vibration at 177 cm⁻¹ (63% Ga and 36% Te, by kinetic energy) gives −0.36.", "A plate's most nearly longitudinal thickness vibration has a coupling k² of up to 1.3%, with the plate's normal along (x, y, z) = (0.83, 0.00, 0.55). Along it, the static permittivity with the cell held is 10.0, and the stiffness against stretching is 43 GPa. A shear thickness vibration's k² is up to 1.0%, with the normal along (x, y, z) = (−0.96, 0.00, 0.28). Its motion is along (x, y, z) = (0.30, 0.00, 0.95), with an e of 0.14 C/m² in size and a stiffness at zero field of 19.7 GPa. The static permittivity along that normal is 11.7.", "In a film that its substrate holds in the plane, the transverse coefficient e₃₁,f, which is the charge on its faces for a stretch in the plane, is up to 0.09 C/m² in size, with the film's normal along (x, y, z) = (−0.79, 0.00, 0.61). With that normal, e₃₁,f is −0.09 C/m² for a stretch along (x, y, z) = (0.61, 0.00, 0.79), against −0.02 for one across that. Of the −0.09, +0.41 comes from the electrons with the atoms held, and −0.50 from the atoms' shifts. The harvesting figure e₃₁,f²/ε is up to 0.06 GPa, with the normal along (x, y, z) = (−0.82, 0.00, 0.58), where the film's relative permittivity is 13.1.", "In size, the largest longitudinal d is 6.1 pC/N, along (x, y, z) = (0.87, 0.00, 0.50). The largest voltage coefficient g of a plate with electrodes on its faces, which is d over the free crystal's permittivity, both along its normal, is 68.2 mV m/N, along (x, y, z) = (0.88, 0.00, 0.48). The largest shear coefficient of any cut is 8.1 pC/N in size, with the field along (x, y, z) = (−0.97, 0.00, 0.26), and the shear in a plane that contains the field. The hydrostatic coefficient, which is the polarisation that an equal pressure on all sides gives, is 4.0 pC/N in size."]}, "run_times": {"this_property": ["r²SCAN+rVV10 finite-difference Γ-point phonons with their ground state (10 atoms, 100 k-points): 4.3 min on 16 vCPUs (Intel Xeon).", "r²SCAN DFPT permittivity and Born charges with their ground state (10 atoms, 100 k-points, further k-points of its own for the field's response): 96 s on 16 vCPUs (AMD EPYC).", "r²SCAN+rVV10 single point with Berry-phase polarisation, 5 runs (10 atoms, 5×5×5 k-mesh): 50 to 53 s each on 4 vCPUs (Intel Xeon), summing to 4.3 min.", "r²SCAN+rVV10 single point with Berry-phase polarisation, 4 runs (10 atoms, 5×5×5 k-mesh): 14 to 50 s each on 16 vCPUs, summing to 2.0 min.", "Together these used 2.4 vCPU-hours."]}}